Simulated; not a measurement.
{"formula": "C10H6N4O4", "space_group": "P2_1/c", "property": "effective masses", "method": {"name": "r²SCAN+rVV10 without spin–orbit coupling or phonons, as the bare bands' conductivity masses, averaged over each edge's carriers at 300 K", "program": "The DFT code and BoltzTraP2 26.3.1"}, "notes": ["A carrier's mass is the harmonic mean over directions.", "The distance to the next band is the least at one k-point, among the states within 0.1 eV of the edge.", "Values are capped at 50 mₑ. A heavier mass is only rough, and the interpolation's noise can make it far too light.", "Coordinates of k are in the reciprocal axes of the conventional cell.", "The remaining notes are on the crystal's structure and ground state.", "In a crystal of molecules, the gap in r²SCAN+rVV10 was typically 35 to 45% narrower than by G₀W₀ in our tests."], "structure": {"cell": {"a": 5.77, "b": 5.424, "c": 15.588, "beta": 94.82}, "sites": [["C", "4e", 0.0153, 0.2192, 0.4301], ["C", "4e", 0.0718, 0.5685, 0.5335], ["C", "4e", 0.1279, 0.6029, 0.1327], ["C", "4e", 0.3494, 0.6884, 0.1574], ["C", "4e", 0.4175, 0.5978, 0.6172], ["H", "4e", 0.1882, 0.1529, 0.4495], ["H", "4e", 0.4623, 0.5961, 0.206], ["H", "4e", 0.4127, 0.4816, 0.3651], ["O", "4e", 0.1581, 0.6844, 0.848], ["O", "4e", 0.167, 0.216, 0.731], ["N", "4e", 0.0392, 0.1152, 0.675], ["N", "4e", 0.2826, 0.0227, 0.0576]], "relaxed_in": "r²SCAN+rVV10", "starting_structure": "a measured one from the Crystallography Open Database"}, "values": {"electron_mass_mₑ": 3.1, "electron_masses_by_direction_mₑ": {"along b": 1.6, "along a": 3.0, "normal to the ab plane": "over 50"}, "electron_density_of_states_mass_mₑ": 5.9, "effective_density_of_conduction_states_at_300_K_per_cm3": 3.6e+20, "conduction_bottom_at": "near k = (0.5, 0.48, −0.08)", "distance_to_the_next_conduction_band_eV": 0.0, "hole_mass_mₑ": 5.5, "hole_masses_by_direction_mₑ": {"along b": 2.2, "along a": 10, "normal to the ab plane": "over 50"}, "hole_density_of_states_mass_mₑ": 8.8, "effective_density_of_valence_states_at_300_K_per_cm3": 6.5e+20, "valence_top_at": "near k = (0.5, 0.48, −0.08)", "distance_to_the_next_valence_band_eV": 0.0}, "ground_state": {"method": "r²SCAN+rVV10", "program": "dft", "energy_above_hull_meV_per_atom": 499, "magnetic_order": "none"}, "notes_on_the_results": {"notes": ["Electrons, whose edge lies at a point near k = (0.5, 0.48, −0.08): 1.62 mₑ along b, 3.01 along a and 89 normal to the ab plane, with a harmonic mean of 3.12. Their density-of-states mass, with all bands and valleys, is 5.94 mₑ. At the edge's own wavevector, the next band lies 0.01 eV higher. Among the states within 0.1 eV of the edge, that vertical distance falls to zero.", "Holes, whose edge lies at a point near k = (0.5, 0.48, −0.08): 2.25 mₑ along b, 10.5 along a and 340 normal to the ab plane, with a harmonic mean of 5.52. Their density-of-states mass, with all bands and valleys, is 8.79 mₑ. Two bands meet at the edge, to within 5 meV.", "The remaining notes are on the crystal's structure and ground state.", "Its volume ends 8% smaller than in the measured structure from which it began. The calculation leaves out thermal and zero-point expansion."], "on_the_method": {"known_error": "We have no test on crystals of molecules or on bands as narrow as its electrons' and holes', whose masses depend strongly on the functional, and whose real carriers often hop as small polarons."}}, "run_times": {"this_property": ["r²SCAN+rVV10 single point with band energies, 6 runs (48 atoms, 18 k-points): from 5 s (bands at 2 k-points) to 96 s (bands at 320 k-points) on 16 vCPUs, summing to 3.6 min.", "BoltzTraP2, band interpolation and Boltzmann transport (48 atoms, 10 bands, 348 irreducible k-points): 6 s on 4 vCPUs (AMD EPYC).", "Together these used 59 vCPU-minutes."]}}